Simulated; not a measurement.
{"formula": "LiLaS2", "space_group": "P2_1/c", "property": "effective masses", "method": {"name": "r²SCAN without spin–orbit coupling or phonons, as the bare bands' conductivity masses, averaged over each edge's carriers at 300 K", "program": "The DFT code and BoltzTraP2 26.3.1", "known_error": "In our tests against HSE06 with spin–orbit coupling, r²SCAN's mean masses were 8% off for the electrons of 12 semiconductors and 13% off for the holes of nine, which were mostly too light."}, "notes": ["A carrier's mass is the harmonic mean over directions.", "The distance to the next band is the least at one k-point, among the states within 0.1 eV of the edge.", "Coordinates of k are in the reciprocal axes of the conventional cell.", "The remaining notes are on the crystal's structure and ground state.", "The gap in r²SCAN is typically 20 to 30% too narrow, by our tests."], "structure": {"cell": {"a": 6.944, "b": 7.384, "c": 7.005, "beta": 101.81}, "sites": [["Li", "4e", 0.1737, 0.1415, 0.1848], ["La", "4e", 0.297, 0.5671, 0.1953], ["S", "4e", 0.0716, 0.6339, 0.7996], ["S", "4e", 0.4152, 0.2375, 0.986]], "relaxed_in": "r²SCAN", "starting_structure": "a calculated one from the Alexandria database"}, "values": {"electron_mass_mₑ": 0.91, "electron_masses_by_direction_mₑ": {"at 12° from a": 0.67, "along b": 0.96, "at 12° from the normal to the ab plane": 1.3}, "electron_density_of_states_mass_mₑ": 0.9, "effective_density_of_conduction_states_at_300_K_per_cm3": 2.1e+19, "conduction_bottom_at": "zone-boundary point k = (0.5, 0, 0)", "distance_to_the_next_conduction_band_eV": 0.33, "hole_mass_mₑ": 0.79, "hole_masses_by_direction_mₑ": {"at 2° from [101]": 0.42, "at 2° from [10−1]": 0.95, "along b": 3.1}, "hole_density_of_states_mass_mₑ": 1.0, "effective_density_of_valence_states_at_300_K_per_cm3": 2.6e+19, "valence_top_at": "Γ", "distance_to_the_next_valence_band_eV": 0.33}, "ground_state": {"method": "r²SCAN", "program": "dft", "energy_above_hull_meV_per_atom": 0, "magnetic_order": "none"}, "run_times": {"this_property": ["r²SCAN single point with band energies, 6 runs (16 atoms, 36 k-points): from 8 s (bands at 41 k-points) to 25 s (bands at 320 k-points) on 16 vCPUs (AMD EPYC), summing to 92 s.", "BoltzTraP2, band interpolation and Boltzmann transport (16 atoms, 4 bands, 601 irreducible k-points): 16 s on 4 vCPUs (Intel Xeon).", "Together these used 26 vCPU-minutes."]}}